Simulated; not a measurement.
{"material": "amorphous As₁₉Se₄₇Te₃₄", "nominal_atomic_percent": {"As": 19.0, "Se": 47.0, "Te": 34.0}, "how_its_cells_were_made": "A learned potential (a NEP) cooled 6 melts of about 100 atoms (starting temperature 1200 K) at 0.7 K/ps, under 0.3 GPa, and another, PET-MAD, annealed them. VASP, in r²SCAN+rVV10 without spin, then relaxed each glass's atoms and volume at 0 K. The melts were cooled under a load, which was chosen to bring six trial glasses near their measured densities. So fast a quench leaves more disorder than a real glass has, and the composition may really crystallise or unmix.", "cell": "Number 4 of 6. One cell's values scatter about the glass's.", "atoms_in_the_cell": {"As": 20, "Se": 48, "Te": 35}, "structure": {"method": "A learned potential's quench, last relaxed in r²SCAN+rVV10 by our DFT code.", "cubic_cell_side_angstrom": 14.887, "positions_angstrom": {"As": [[5.79, 13.6, 1.05], [9.55, 4.44, 4.27], [12.4, 0.58, 9.9], [5.18, 4.58, 14.83], [10.23, 4.31, 7.75], [6.82, 5.69, 7.23], [3.03, 11.69, 9.82], [0.74, 14.23, 8.22], [7.07, 9.3, 12.15], [10.72, 14.24, 13.21], [1.65, 2.89, 10.15], [14.06, 12.97, 2.83], [8.41, 9.9, 1.91], [11.05, 8.09, 14.57], [5.33, 14.06, 8.09], [11.86, 3.87, 11.75], [13.34, 10.14, 9.98], [0.28, 12.81, 14.48], [9.63, 9.24, 7.37], [4.44, 7.45, 11.19]], "Se": [[2.14, 12.18, 1.03], [0.18, 8.0, 8.11], [4.7, 9.72, 12.01], [0.22, 14.57, 5.85], [8.18, 10.7, 10.46], [5.27, 11.78, 8.87], [3.67, 7.64, 8.92], [13.27, 11.94, 0.81], [9.19, 6.92, 13.53], [8.69, 11.96, 3.18], [0.47, 8.9, 10.26], [1.57, 11.99, 7.92], [7.51, 14.74, 8.84], [13.11, 11.0, 12.26], [9.52, 3.01, 9.69], [13.11, 5.7, 12.63], [14.29, 1.8, 2.23], [11.67, 8.33, 10.11], [8.77, 3.19, 6.21], [14.8, 2.3, 11.8], [0.22, 2.51, 8.28], [12.47, 7.07, 5.35], [3.78, 4.36, 12.86], [12.37, 11.97, 4.21], [12.8, 0.43, 13.71], [5.26, 11.68, 2.4], [6.07, 13.86, 5.79], [1.82, 1.45, 14.62], [11.22, 1.28, 7.84], [11.43, 14.52, 6.2], [7.81, 10.03, 6.04], [10.1, 10.29, 0.27], [6.43, 10.49, 0.62], [0.84, 5.59, 6.04], [9.43, 2.72, 2.7], [11.13, 6.8, 1.66], [5.59, 6.95, 14.79], [7.2, 3.97, 13.66], [10.6, 14.1, 10.78], [8.94, 6.34, 8.12], [6.83, 7.26, 10.83], [9.72, 4.79, 11.25], [9.44, 1.36, 13.79], [0.49, 10.85, 13.07], [1.47, 5.29, 10.08], [13.53, 13.5, 9.13], [5.24, 0.83, 2.12], [10.84, 11.3, 7.9]], "Te": [[11.91, 1.58, 3.22], [3.84, 1.82, 13.15], [4.08, 13.33, 13.15], [3.89, 8.58, 5.79], [5.36, 8.52, 3.49], [10.27, 8.46, 4.94], [9.46, 12.92, 6.54], [9.16, 4.93, 0.29], [8.44, 13.8, 1.48], [5.9, 4.45, 9.36], [1.13, 11.23, 3.29], [14.56, 5.29, 8.23], [12.3, 4.26, 4.51], [3.92, 12.81, 4.95], [3.86, 4.43, 5.59], [14.19, 8.51, 3.9], [1.72, 7.33, 13.4], [14.73, 3.95, 13.75], [14.11, 6.15, 1.65], [4.42, 2.77, 7.71], [7.24, 6.47, 3.89], [6.7, 1.12, 10.95], [2.86, 14.12, 10.83], [10.27, 9.82, 11.65], [1.86, 5.27, 2.46], [5.91, 8.39, 7.76], [14.77, 8.51, 0.17], [0.34, 3.39, 4.1], [2.73, 1.15, 2.21], [13.9, 10.58, 5.73], [6.83, 13.96, 12.71], [2.61, 0.39, 5.45], [11.59, 2.74, 14.27], [5.78, 4.15, 3.57], [3.32, 7.69, 0.81]]}}, "density": {"method": "The volume that VASP's r²SCAN+rVV10 gave after the learned potential's quench.", "known_error": "It was about 4% under the measured density in 32 chalcogenide glasses and films.", "g_per_cm3": 4.91}, "thermal_conductivity": {"method": "Calculated by the harmonic theory of Allen and Feldman, in r²SCAN+rVV10 without spin, by our plane-wave PAW DFT code. That relaxed the cell's atoms again at its volume, to 0.003 eV/Å, and found its force constants by perturbation theory, at 300 eV and Γ. They were interpolated to 4×4×4 wavevectors, with the long-ranged forces of the Born charges. A mode's diffusivity sums its couplings to the others by the heat flux, and we gave that sum's delta function a Gaussian's standard deviation of 0.3 meV, which is four spacings of the lower half of the modes. The modes have Bose–Einstein statistics, and the structure is frozen at every temperature. Anharmonicity, the long free paths of sound waves, any electrons' heat and a film's interfaces are left out.", "known_error": "It usually reads low, and it failed its check on changes. For about 35 chalcogenide glasses and films at room temperature, it gave a median of about 0.75 of the measured value, and 0.6 to 1.15 for eight in ten. Most bulk selenides read about 0.7, as did Ge₂Sb₂Te₅, the best-measured film, while one laboratory's films and two Te-rich glasses mostly read high. It followed the changes among bulk Ge–Ga–Se glasses, but among like tellurides it did worse than assuming none. Other temperatures are unchecked, and many such glasses soften or crystallise below 600 K.", "cautions": ["Some of these results are doubtful; see the notes after them."], "at_300_k_w_per_m_k": 0.128, "along_x_y_and_z_at_300_k_w_per_m_k": [0.134, 0.125, 0.124], "by_temperature_w_per_m_k": {"100 K": 0.12, "150 K": 0.125, "200 K": 0.126, "250 K": 0.127, "300 K": 0.128, "400 K": 0.128, "500 K": 0.128, "600 K": 0.128}, "notes_on_the_results": {"cautions": ["In this cell, some interpolated modes away from Γ are imaginary, and are left out.", "In this cell, halving or doubling the Gaussian changes the value at 300 K by 13%.", "In this cell, halving or doubling the Gaussian changes the value at 100 K by 15%."]}}, "dielectric_response": {"method": "Perturbation theory in r²SCAN+rVV10 by our DFT code, on one shifted k-point, with the ions' part from the harmonic modes at Γ. One soft mode can dominate that part in a cell.", "known_error": "These weren't checked against measurements, and defect levels in a quenched cell's gap can inflate them. In 99 chalcogenide cells the electronic constant was a median 6% above that of a method in VASP, and the static one 9%. In this cell, the program warned that the k-points may be too few for this response.", "electronic_dielectric_constant": 11.7, "static_dielectric_constant": 19.8, "mean_born_charges_e": {"As": 1.73, "Se": -1.19, "Te": 0.65}}, "run_times": ["r²SCAN+rVV10 relaxation, perturbation theory with a field and Allen–Feldman sums in our DFT code (103 atoms): 3,830 s on 16 vCPUs (AMD EPYC)."]}